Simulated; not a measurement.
{"material": "A free film of rutile (P4₂/mnm) SnO2 with (101) faces, 10 layers of cations thick, at its crystal's own lattice, bare", "series": ["A free film of a compound in the phase rutile (P4₂/mnm) with (101) faces, 10 layers of cations thick, at its crystal's own lattice, bare. What changes is the compound.", "A free film of rutile (P4₂/mnm) SnO2 with (101) faces, at its crystal's own lattice, bare. What changes is the thickness."], "method": "Plane-wave PAW DFT in VASP 6.6.1, with static nuclei and a 600 eV cutoff, on a neutral periodic film of Sn20O40 with 14 Å of vacuum and a dipole correction. It was cut from the crystal's r²SCAN+rVV10 structure (indexed on a cell of 4.748, 4.748 and 3.201 Å at 90.0°, 90.0° and 90.0°), with a face of 4.748 × 5.726 Å at 90.0°. Energies are on a 2×3 k-mesh that is shifted off Γ. Levels are on a 4×4 one with Γ, which can miss a band's edge, and so are HSE06's energies, as differences from r²SCAN+rVV10's. One-shot HSE06 is HSE06's energy and levels on r²SCAN+rVV10's orbitals, without self-consistency. There is no vibrational energy, substrate or electrode. The learned potential PET-MAD, with an electrostatic term of ours, relaxed 154 arrangements of a face on 1 cut between the layers of cations, with the inside held, and then 10 whole films. It also relaxed 4 starts made from the forms that like films take at another thickness or strain, in a smaller cell or in a like compound. With steps from PET-MAD, r²SCAN+rVV10 relaxed 1 structure. No larger cell was searched, and no other phase unless this film or a like one fell into it. Every atom was free, with no symmetry. The other functionals' values are single points on that structure and on its crystal's. By our own marks, a film keeps its phase if at most a twentieth of its middle layers' bonds break, as few are new, and as vectors they lie within 0.35 Å of the crystal's on average. A bond that moves by over 1.2 Å counts as broken.", "known_errors": ["r²SCAN+rVV10's bare surface energies, as means over Wulff shapes, against 17 measured on oxides, nearly all by calorimetry on powders: 28% off on average (our mark is 25%), and 7 are too large in size; the changes between them are 79% off (mark 50%), and 37 of 49 go the right way. This missed our marks. The measurements disagree too: monoclinic ZrO2 has 3.45 J/m² by its heat of solution (Radha et al., 2009), and 1.93 by that of adsorbing water (Drazin and Castro, 2015).", "r²SCAN+rVV10's shifts of the outer atoms, against 18 from diffraction on TiO2, Al2O3, MgO and ZnO: 64% off on average (our mark is 40%), and 12 are too large in size; 16 of 18 have the right sign. This missed our marks.", "The crystals' ionisation energies in HSE06, one-shot or self-consistent, against 9 from photoemission on oxides and GaN: 7% off on average (our mark is 10%), and 3 are too large in size; the changes between them are 71% off (mark 50%), and 24 of 27 go the right way. This missed our marks.", "A search with twice the effort, from another seed, found a lower form, by over 0.02 J/m², in 0 of 40 bare films that keep their phase. The largest gain was 0.00 J/m², or 0% of their mean surface energy.", "The records give the forms so found, but a film with no such start may have missed as much.", "In PBEsol, Quantum ESPRESSO's energies for each area differ from VASP's by 1.1% on average, in 82 of our bare films.", "On average over the 16 of our bare SnO2 films that had both, one-shot HSE06 differs from self-consistent HSE06 by 1.1% in the energy for each area, +0.05 eV (+0.6%) in the ionisation energy and +0.01 eV (+0.5%) in the gap."], "thickness_at_the_crystal's_density_nm": 2.65, "r²SCAN+rVV10_phase": "Of the 60 bonds that its middle has as cut, it has broken 0, and it has made 0 new. As vectors they lie 0.01 Å from the crystal's. The coordination there is 6.0. So it keeps its phase.", "energies": {"about": "The film's energy over that of its crystal, for the area of its two faces, so it's their mean.", "surface_energy_J_per_m2": {"r²SCAN+rVV10": 1.932, "r²SCAN": 1.722, "PBEsol": 1.555, "LDA": 1.8, "one-shot HSE06": 1.636, "spread_as_percent_of_the_main_value": 20}, "the_compound's_usual_phase": "rutile (P4₂/mnm)", "the_film's_energy_over_that_phase's_crystal_meV_per_cation": {"r²SCAN+rVV10": 327.7, "r²SCAN": 292.1, "PBEsol": 263.8, "LDA": 305.4, "one-shot HSE06": 277.6}}, "r²SCAN+rVV10_stress": {"about": "The film's stress beyond its crystal's, as the mean of its two faces. It's positive where a face would shrink, and x is along the cell's first axis.", "surface_stress_N_per_m": {"xx": 2.97, "yy": 3.27, "xy": 0.0}}, "levels_eV": {"the_top's_vacuum_over_the_bottom's": {"r²SCAN+rVV10": 0.0, "r²SCAN": 0.0, "PBEsol": 0.0, "LDA": 0.0}, "about_the_edges": "Against the vacuum beside each face. The film's own edges are its last filled and first empty levels, wherever in the film they lie. The crystal's edges are those of the bulk, placed by the mean potential at the middle layers' cations, so they leave out surface states and confinement.", "the_film's_own_edges": {"r²SCAN+rVV10": {"top": {"ionisation_energy": 7.53, "electron_affinity": 6.16}, "bottom": {"ionisation_energy": 7.53, "electron_affinity": 6.16}, "gap": 1.37}, "one-shot HSE06": {"top": {"ionisation_energy": 8.39, "electron_affinity": 5.97}, "bottom": {"ionisation_energy": 8.39, "electron_affinity": 5.97}, "gap": 2.42}}, "the_crystal's_edges": {"r²SCAN+rVV10": {"top": {"ionisation_energy": 7.79, "electron_affinity": 6.02}, "bottom": {"ionisation_energy": 7.79, "electron_affinity": 6.02}, "gap": 1.78}, "one-shot HSE06": {"top": {"ionisation_energy": 8.66, "electron_affinity": 5.8}, "bottom": {"ionisation_energy": 8.66, "electron_affinity": 5.8}, "gap": 2.87}}}, "r²SCAN+rVV10_structure": {"about": "Coordinations are Hoppe's effective ones, with their weighted bond lengths. An anion's charge is Bader's, with its hydrogens'. A face's anions are those down to 1.2 Å under its outer layer of cations.", "space_group_within_0.05_A": "P2_1/c", "its_cut_leaves_two_like_faces": true, "the_crystal": {"coordination": 6.0, "bond_A": 2.061, "bader_charge_e": 2.6, "anions": ["4 O on 3 cations at 2.06 Å, -1.30 e"]}, "layers_of_cations_from_the_top": {"coordination": [4.8, 6.0, 6.0, 6.0, 6.0, 6.0, 6.0, 6.0, 6.0, 4.8], "bond_A": [2.041, 2.061, 2.062, 2.061, 2.061, 2.061, 2.061, 2.062, 2.061, 2.041], "bader_charge_e": [2.47, 2.59, 2.6, 2.6, 2.6, 2.6, 2.6, 2.6, 2.59, 2.47]}, "spacings_between_them_A": [2.609, 2.667, 2.651, 2.656, 2.654, 2.656, 2.651, 2.667, 2.608], "their_changes_from_the_crystal's_percent": [-1.7, 0.5, -0.1, 0.1, 0.0, 0.1, -0.1, 0.5, -1.7], "each_face's_anions_and_any_foreign_ones_inside": {"top": ["2 O on 2 cations at 1.99 Å, -1.20 e", "2 O on 3 cations at 2.13 Å, -1.26 e"], "bottom": ["2 O on 2 cations at 1.99 Å, -1.20 e", "2 O on 3 cations at 2.13 Å, -1.26 e"]}, "cell_A": [[4.748, 0.0, 0.0], [0.0, 5.726, 0.0], [0.0, 0.0, 39.6]], "fractional_positions": {"O": "0.1849 0.6709 0.8228; 0.3154 0.1709 0.8228; 0.8095 0.0873 0.7832; 0.6907 0.5873 0.7832; 0.3081 0.8541 0.7532; 0.1920 0.3541 0.7532; 0.6908 0.2689 0.7143; 0.8093 0.7689 0.7143; 0.3120 0.5426 0.6879; 0.1881 0.0426 0.6879; 0.6918 0.9579 0.6473; 0.8083 0.4580 0.6473; 0.3071 0.2269 0.6208; 0.1930 0.7269 0.6208; 0.6933 0.6455 0.5801; 0.8067 0.1455 0.5801; 0.1933 0.4138 0.5540; 0.3067 0.9138 0.5540; 0.6935 0.3331 0.5131; 0.8065 0.8331 0.5131; 0.3065 0.6009 0.4869; 0.1935 0.1009 0.4869; 0.6932 0.0200 0.4460; 0.8068 0.5200 0.4460; 0.1931 0.7884 0.4199; 0.3068 0.2884 0.4199; 0.6928 0.7068 0.3792; 0.8071 0.2068 0.3791; 0.1916 0.4759 0.3526; 0.3083 0.9759 0.3526; 0.6879 0.3911 0.3120; 0.8120 0.8911 0.3120; 0.3093 0.6649 0.2857; 0.1906 0.1649 0.2857; 0.6918 0.0796 0.2468; 0.8081 0.5796 0.2468; 0.3094 0.3464 0.2168; 0.1904 0.8464 0.2168; 0.6845 0.7627 0.1772; 0.8153 0.2627 0.1772", "Sn": "0.0383 0.3868 0.8007; 0.4620 0.8868 0.8007; 0.9922 0.0607 0.7349; 0.5080 0.5607 0.7349; 0.0027 0.7497 0.6675; 0.4974 0.2497 0.6675; 0.9995 0.4360 0.6006; 0.5006 0.9360 0.6006; 0.0002 0.1234 0.5335; 0.4998 0.6234 0.5335; 0.9997 0.8105 0.4665; 0.5002 0.3105 0.4665; 0.0005 0.4978 0.3994; 0.4994 0.9978 0.3994; 0.5026 0.6841 0.3325; 0.9973 0.1841 0.3325; 0.4920 0.3731 0.2651; 0.0078 0.8731 0.2651; 0.5381 0.0468 0.1993; 0.9618 0.5468 0.1993"}}, "run_times": ["a crystal's r²SCAN+rVV10 relaxation in VASP, with steps from PET-MAD (6 atoms): 398 s on 16 vCPUs (AMD EPYC).", "a search of the faces with the learned potential PET-MAD, 2 runs (60 atoms): 142 to 213 s each on 16 vCPUs (AMD EPYC, Intel Xeon).", "a film's r²SCAN+rVV10 relaxation in VASP, with steps from PET-MAD, 2 runs (60 atoms): 978 to 2,887 s each on 32 vCPUs (AMD EPYC, Intel Xeon).", "relaxations with the learned potential PET-MAD (60 atoms): 40 s on 8 vCPUs (AMD EPYC).", "a film's single points in VASP, in r²SCAN+rVV10, r²SCAN, PBEsol and the LDA, with Bader's charges by critic2 (60 atoms): 1,939 s on 32 vCPUs (Intel Xeon).", "a film's one-shot HSE06 single point in VASP, after one in r²SCAN+rVV10 (60 atoms): 3,843 s on 32 vCPUs (AMD EPYC).", "a crystal's single points in VASP, in r²SCAN+rVV10, r²SCAN, PBEsol and the LDA, with Bader's charges by critic2 (6 atoms): 233 s on 8 vCPUs (AMD EPYC).", "a crystal's one-shot HSE06 single point in VASP, after one in r²SCAN+rVV10, 2 runs (6 atoms): 336 to 343 s each on 16 vCPUs (AMD EPYC).", "a crystal's single points in VASP, in r²SCAN+rVV10, r²SCAN, PBEsol and the LDA, with Bader's charges by critic2 (6 atoms): 265 s on 16 vCPUs (Intel Xeon)."]}